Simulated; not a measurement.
{"formula": "Cu2SnP", "space_group": "Pmmn", "property": "Bader charges", "method": {"name": "r²SCAN, with Bader's analysis of the density", "program": "our DFT code", "known_error": "In our tests on over 100 crystals, our DFT code's and VASP's mean charges of an element differed by 0.01 e in the median, and by about 0.3 e at most, in perchlorates, where our DFT code's match a calculation with all the electrons."}, "notes": ["A Bader charge is not an oxidation state: in a salt it's usually smaller, and in an alloy it also counts how the atoms share the space.", "Our own script averages the atoms' charges, and gives any maximum of the density on a bond between two like atoms of a non-metal or metalloid to those atoms.", "Electrons between the atoms, as in an electride, count as an atom's unless the density has a maximum there.", "The values leave out spin–orbit coupling.", "The remaining notes are on the crystal's structure and ground state.", "r²SCAN puts grey tin, the reference for Sn, about 0.1 eV per atom too far below white tin, the metal (against the real difference in Mehl et al., arXiv:2010.07168). So a metal's formation energy can be about 0.1 eV too high for each Sn atom, as our fit to measured intermetallics also finds, with a wide scatter. That changes its energy above the hull only where elemental Sn is a competing phase."], "structure": {"origin_choice": 2, "cell": {"a": 3.897, "b": 4.98, "c": 6.723}, "sites": [["Cu", "4e", 0.25, 0.0033, 0.2003], ["Sn", "2a", 0.25, 0.25, 0.5843], ["P", "2b", 0.25, 0.75, 0.8995]], "relaxed_in": "r²SCAN", "starting_structure": "a calculated one from the Alexandria database"}, "values": {"mean_charges_e": {"Cu": 0.1, "Sn": 0.33, "P": -0.53}, "mean_basin_volumes_Å3": {"Cu": 12.4, "Sn": 22.2, "P": 18.1}}, "ground_state": {"method": "r²SCAN", "program": "our DFT code", "energy_above_hull_meV_per_atom": 110, "magnetic_order": "none"}, "run_times": {"this_property": ["Our DFT code, r²SCAN single point with Bader charges (8 atoms, 630 k-points): 27 s on 4 vCPUs (AMD EPYC)."]}}